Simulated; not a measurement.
{"fragment": "Rh(cyclo[CCHCHCHCH])(C2H4)2", "formula": "RhC9H12", "face": "Rh(211)", "about": "Part of a network of reactions for the thermal atomic layer deposition of Rh on itself. The slab was cut from the crystal at rev-vdW-DF2's lattice (a = 3.811 Å), and is 8.4 Å thick, with its lowest 50% of atoms held. It has (111) terraces three atoms wide, between (100) steps. In rev-vdW-DF2's tests of this slab with Cl, CO and an adatom, a finer k-mesh than the energies' moved an energy of adsorption by up to 0.02 eV (1.3%), a wider cell (where the site was the same) by 0.006 eV (0.4%), and more held layers by 0.03 eV (1.7%), where the percentages are of those energies' mean size. The clean slab has no moment in rev-vdW-DF2, but r²SCAN+rVV10 has a magnetic state that is 2 meV an atom lower, which isn't used.", "method": "Plane-wave PAW DFT. rev-vdW-DF2 made the structures and vibrations, from starts that learned potentials proposed, and r²SCAN+rVV10, optB88-vdW and RPBE are single points on those structures. optB88-vdW is close kin to rev-vdW-DF2, so their agreement shows little, and RPBE has no dispersion, so it binds large fragments too weakly. A star marks what is adsorbed. Each fragment is alone in its cell on a clean face, where a film that grows is crowded and rough. Energies are electronic, with no zero-point energy unless they say so. The slab is Rh120, with its lowest 60 atoms held, in a cell of 1.78 nm² by 25 Å, with a dipole correction. Its k-mesh is 2×2 shifted for structures and 2×2 shifted for energies, which are extrapolated from a Gaussian smearing of 0.2 eV. Each energy had a search for lower electronic states. rev-vdW-DF2's also tested for a magnet, and the other methods have spin only where it found one. Free molecules and solids were relaxed in rev-vdW-DF2 too, in cells and meshes of their own, and each method has one cutoff for them and the slab. Atoms count as bonded within 1.22 times the sum of their covalent radii plus 0.1 Å, and hollows of different stacking aren't told apart. Wavenumbers are with the slab held still, so by the reduced mass the stretch of a bond to one of its atoms is too low, by up to about half where that atom is much the lighter.", "search": "The learned potential PET-MAD relaxed 112 starts, which were made by docking it at random sites. It then tried 96 changes to the lowest. Another learned potential relaxed 144 more starts. DFT relaxed 3 of the proposed structures.", "known_errors": ["Against 9 binding energies of H, O and small molecules on Ru, Rh and Ir, derived from measurements, the mean absolute error was 0.33 eV (29% of the mean size) in rev-vdW-DF2, 0.49 (43%) in r²SCAN+rVV10, 0.33 (29%) in optB88-vdW and 0.29 (25%) in RPBE. In rev-vdW-DF2, all of them were too strong. RPBE's error is mostly that of NH₃ and two alkanes, which it binds too weakly or not at all. In rev-vdW-DF2, 7 differences between them of over 0.2 eV (0.61 on average) were 25% off, and 100% had the right sign. So rev-vdW-DF2 missed our pass mark (0.2 eV and 25%, with differences under 50% off and 85% right in sign). Trends between faces are barely tested. No measured case had a halogen, a precursor or a large ligand, or was on Mo or a compound.", "In all 26 whole reactions that were checked against tabulated enthalpies (of metal halides, carbonyls and RuO₄), all four methods put the way from the gaseous precursor to the film too far uphill, by a mean 1.6 to 1.9 eV a molecule (47% to 57% of the mean size). Their spread doesn't show this error, and how it's shared among the steps is unknown.", "A random 75 early fragments were searched again, about three times as hard and from another seed. In rev-vdW-DF2 that found a state over 0.1 eV lower (3% of a mean formation energy) in 6 of them, by at most 0.8 eV. The larger ones among them had had about 50 to 65 starts on PET-MAD, where later ones have 112."], "first_starts_that_became_something_else_on_PET-MAD": {"Rh(cyclo[CCHCHCHCH])(C2H4)* + C2H4*": 11, "Rh(cyclo[CCHCHCHCH])(CH2CH)(C2H4)* + H*": 3, "Rh(cyclo[CCCHCHCH])(C2H4)2* + H*": 3, "Rh(cyclo[CCHCHCHCH])* + 2 C2H4*": 2, "others": 5}, "formation_energy_eV": {"reaction": "Rh(solid) + 9 CH4(g) → Rh(cyclo[CCHCHCHCH])(C2H4)2* + 12 H2(g)", "rev-vdW-DF2": 6.57, "r²SCAN+rVV10": 7.14, "optB88-vdW": 6.71, "RPBE": 10.09, "range": "3.52 eV, 46% of their mean size (0.57 eV without RPBE)", "signs": "agree"}, "in_rev-vdW-DF2": {"bonded": "Rh to 5 Rh; C to 1 Rh (×6); H to 1 Rh (×2); C to 2 Rh", "bonds_to_the_slab_Å": {"Rh1–Rh(s)": [2.65, 2.78, 2.79, 2.79, 2.84], "C2–Rh(s)": [2.31], "H4–Rh(s)": [1.94], "C8–Rh(s)": [2.09, 2.51], "H9–Rh(s)": [1.94], "C14–Rh(s)": [2.08], "C15–Rh(s)": [2.18], "C17–Rh(s)": [2.22], "C19–Rh(s)": [2.21], "C21–Rh(s)": [2.19]}, "own_bonds_Å": {"Rh1–C2": 2.21, "C2–H4": 1.15, "Rh1–C5": 2.11, "C2–C5": 1.43, "C8–H9": 1.15, "Rh1–C11": 2.13, "C8–C11": 1.48, "Rh1–C14": 2.11, "C14–C15": 1.49, "C15–C17": 1.43, "C17–C19": 1.46, "C14–C21": 1.49, "C19–C21": 1.43}, "bader_charge_e": -0.29, "bader_charges_e": {"Rh1": 0.36, "C2": -0.18, "C5": -0.07, "C8": -0.16, "C11": -0.07, "C14": -0.19, "C15": -0.1, "C17": -0.09, "C19": -0.09, "C21": -0.1}, "work_function_eV": {"clean": 5.14, "with_it": 4.47}, "d_band_centre_of_the_bonded_atoms_when_clean_eV": -1.7, "largest_move_of_a_slab_atom_Å": 0.1, "wavenumbers_cm-1": "68 84 106 115 124 154 163 188 192 215 231 239 297 344 354 389 403 444 468 556 563 624 679 716 743 749 754 774 785 820 847 874 912 927 934 961 990 992 1030 1041 1058 1079 1136 1146 1161 1177 1224 1279 1311 1319 1339 1349 1388 1436 2361 2424 2931 2955 3001 3015 3063 3079 3081 3088 3094 3106", "poses_and_their_eV_above_it_on_the_structures_mesh": [["Rh to 5 Rh; C to 1 Rh (×6); H to 1 Rh (×2); C to 2 Rh", 0.0], ["Rh to 5 Rh; C to 2 Rh; H to 1 Rh (×2); C to 1 Rh (×6)", 0.13]], "structure_Å": "Rh1 0.00 0.00 1.02; C2 -1.30 -1.29 2.24; H3 -2.04 -0.72 2.81; H4 -1.71 -2.32 1.92; C5 0.05 -1.30 2.68; H6 0.33 -0.78 3.61; H7 0.67 -2.17 2.44; C8 -2.09 1.99 1.79; H9 -2.27 3.14 1.77; H10 -2.83 1.58 2.49; C11 -0.67 1.71 2.11; H12 0.00 2.51 1.79; H13 -0.50 1.42 3.16; C14 2.02 0.44 1.43; C15 2.63 1.75 1.81; H16 2.04 2.63 2.07; C17 3.99 1.55 2.21; H18 4.61 2.27 2.74; C19 4.27 0.12 2.20; H20 5.10 -0.33 2.74; C21 3.07 -0.56 1.79; H22 2.84 -1.60 2.02; Rh(s) -0.34 1.33 -1.40; Rh(s) 0.22 -1.36 -1.41; Rh(s) 2.01 0.42 -0.65; Rh(s) -2.52 0.90 0.06; Rh(s) -1.95 -1.75 0.08; Rh(s) -3.04 3.51 0.03; Rh(s) 3.89 2.19 0.08; Rh(s) 4.43 -0.49 0.08"}, "notes_on_the_results": {"doubts": ["It has a ring that lies on the slab, and holds its Rh by only one carbon, so it's well on the way to splitting."]}, "run_times": ["a search for a fragment's poses with the learned potential PET-MAD (142 atoms): 1,788 s on 16 vCPUs (AMD EPYC).", "relaxations with a learned potential, and not DFT (142 atoms): 43 s on one shared H100.", "rev-vdW-DF2 relaxation of a slab, 4 runs (120 to 142 atoms): 124 to 1,173 s each on 16 vCPUs (AMD EPYC, Intel Xeon).", "rev-vdW-DF2 single point on a slab, with a search for lower electronic states, 3 runs (120 to 142 atoms): 351 to 1,653 s each on 16 vCPUs (Intel Xeon).", "r²SCAN+rVV10 single point on a slab, with a search for lower electronic states, 2 runs (120 to 142 atoms): 295 to 330 s each on 16 vCPUs (AMD EPYC).", "optB88-vdW single point on a slab, with a search for lower electronic states, 2 runs (120 to 142 atoms): 85 to 365 s each on 16 vCPUs (AMD EPYC, Intel Xeon).", "RPBE single point on a slab, with a search for lower electronic states, 2 runs (120 to 142 atoms): 174 to 239 s each on 16 vCPUs (Intel Xeon).", "rev-vdW-DF2 force constants of an adsorbate by finite differences in the DFT code, 4 runs (142 atoms): 1,721 to 5,328 s each on 16 vCPUs (AMD EPYC, Intel Xeon)."]}